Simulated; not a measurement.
{"formula": "HfSe2", "space_group": "R-3m", "property": "surface energy and band edges", "of": {"face": "(0 0 0 1)", "termination": "Se, with Hf at 1.56 Å beneath it as cut"}, "method": {"name": "r²SCAN+rVV10 on a slab, with HSE06 for the band edges that are marked so", "program": "dft", "known_error": "In our tests on ten faces, ionisation energies were on average 0.4 eV off in HSE06 and 0.8 in r²SCAN, and up to 1.1 and 1.7 too low (MgO), and seven faces' affinities 0.3 and 0.4 eV off on average, and up to 0.9 and 1.2; the surface energy is untested."}, "notes": ["Layers, chains or molecules can stay where the learned potential left them, with forces under the limit, so the outer atoms' moves are unsure.", "The cut breaks no bond between nearest neighbours.", "The slab is bare and stoichiometric. A learned potential (PET-OMat) chose its cut and starting positions, from which r²SCAN+rVV10 relaxed it, with its middle held. A reconstruction may have been missed.", "The remaining notes are on the crystal's structure and ground state.", "With spin–orbit coupling a gap in r²SCAN+rVV10 is usually too narrow, so it needn't be nearer the real one than the gap without."], "caution": "The crystal's structure or ground state is in some doubt; see the notes after the results.", "values": {"surface_energy_J_per_m2": 0.14, "cleavage_energy_meV_per_A2": 17.8, "ionisation_energy_eV": 5.86, "electron_affinity_eV": 5.18, "ionisation_energy_hse06_eV": 6.05, "electron_affinity_hse06_eV": 5.02, "gap_at_face_eV": 0.68, "tensile_surface_stress_averaged_over_directions_N_per_m": 0.0, "outer_atoms_move_out_from_slab_middle_A": {"Se": 0.0}}, "structure": {"cell": {"a": 3.754, "c": 19.073}, "sites": [["Hf", "3a", 0, 0, 0], ["Se", "6c", 0, 0, 0.2517]], "relaxed_in": "r²SCAN+rVV10", "starting_structure": "a calculated one from the Alexandria database", "slab": {"atoms": 9, "thickness_A": 19.1, "surface_cell": {"a": 3.75, "b": 3.75, "gamma": 120.0}}}, "ground_state": {"method": "r²SCAN+rVV10", "program": "dft", "energy_above_hull_meV_per_atom": 9, "magnetic_order": "none"}, "notes_on_the_results": {"notes": ["The values leave out spin–orbit coupling, which takes the crystal's gap from 0.68 to 0.51 eV, and can move both band edges.", "The remaining notes are on the crystal's structure and ground state.", "The crystal lies 9 meV per atom above another structure of this formula, one from the Materials Project in space group P-3m1.", "At its size, the gap in r²SCAN+rVV10 is typically 20 to 40% too narrow, by our tests, and can be under half the real one."]}, "run_times": {"this_property": ["The learned potential PET-OMat, first guess at the structure, which DFT may not use (3 atoms): 8 s on 4 vCPUs (AMD EPYC).", "The learned potential PET-OMat, screening and relaxations of candidate slabs (at most 128 atoms, 12 faces): 46 s on 16 vCPUs (AMD EPYC).", "r²SCAN+rVV10 relaxation in a fixed cell, 2 runs (36 k-points, cell with vacuum, 2 steps): 7 s (6 atoms) and 11 s (9 atoms) on 4 vCPUs (AMD EPYC).", "r²SCAN+rVV10 single point, 4 runs: from 6 s (6 atoms, 64 k-points, cell with vacuum) to 11 s (9 atoms, 64 k-points, cell with vacuum) on 4 vCPUs (AMD EPYC), summing to 30 s.", "r²SCAN+rVV10 single point with band energies, 3 runs: from 6 s (3 atoms, 196 k-points, bands at 1 k-point) to 15 s (9 atoms, 64 k-points, bands at 16 k-points, cell with vacuum) on 4 vCPUs (AMD EPYC), summing to 27 s.", "HSE06 single point with band energies (3 atoms, 196 k-points, bands at 4 k-points): 9 s on 16 vCPUs (AMD EPYC).", "HSE06 single point (6 atoms, 25 k-points, cell with vacuum): 10 s on 16 vCPUs (AMD EPYC).", "Together these used 23 vCPU-minutes."]}}